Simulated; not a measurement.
{"formula": "Li5ReO5", "space_group": "C2/m", "property": "magnetic ground state among collinear orders", "method": {"name": "r²SCAN", "program": "dft", "known_error": "On insulators without a U in our tests, it told rightly whether a magnet has a net moment or is an antiferromagnet in 124 of 135, missed measured ordered moments by 0.4 μB on average, and gave an order to 9 of 22 that really have none. Its competing phases and elements may have used any of our builds. Put on one zero, their energies agreed within 0.13 meV per atom in nine of ten, but about one magnetic run in fifty ended in another state."}, "notes": ["The moments are spins alone, and a site's is that within a sphere whose radius is about 0.4 of its atom's shortest bond. That holds only a third to three quarters of a 4d or 5d ion's spin.", "A label such as O2 counts that element's sites, in the structure's order.", "The values with spin–orbit coupling rest on a further run, with no atom moved and the spins started along c. All the others leave it out.", "The ground state's two gaps alone don't show whether spin–orbit coupling has inverted the bands.", "The magnetic orders were compared without spin–orbit coupling, which is strong on Re, and can change which is lowest."], "caution": "Some of these results are doubtful; see the notes after them.", "structure": {"cell": {"a": 9.588, "b": 3.944, "c": 5.729, "beta": 108.44}, "sites": [["Li", "2a", 0, 0, 0], ["Li", "4i", 0.2911, 0, 0.1578], ["Li", "4i", 0.3113, 0, 0.6377], ["Re", "2c", 0, 0, 0.5], ["O", "2d", 0, 0.5, 0.5], ["O", "4i", 0.1465, 0, 0.3268], ["O", "4i", 0.155, 0, 0.8182]], "relaxed_in": "r²SCAN", "starting_structure": "a calculated one from the Open Quantum Materials Database"}, "values": {"magnetic_order": "antiferromagnetic", "kind_of_order_is_decided_in_this_method": true, "net_moment_μB_per_formula_unit": 0.0, "site_moments_μB": {"Re": [0.79, -0.79], "O2": [0.03, -0.03], "O3": [0.03, -0.03]}, "with_spin_orbit": {"sizes_of_spin_moments_μB": {"Re": 0.76}}, "without_it_on_the_same_k_points": {"sizes_of_spin_moments_μB": {"Re": 0.79}}, "list_of_orders": [{"order": "spins opposed in none of the Re–Re pairs at 3.85 Å, all at 5.24 Å and none at 5.81 Å", "energy_meV_per_magnetic_atom": -0.7}, {"order": "parallel spins", "energy_meV_per_magnetic_atom": 0}, {"order": "spins opposed in none of the Re–Re pairs at 3.85 Å, none at 5.24 Å and all at 5.81 Å", "energy_meV_per_magnetic_atom": 5.9}, {"order": "spins opposed in none of the Re–Re pairs at 3.85 Å, half at 5.24 Å and all at 5.81 Å", "energy_meV_per_magnetic_atom": 9.8}, {"order": "spins opposed in all of the Re–Re pairs at 3.85 Å, half at 5.24 Å and none at 5.81 Å", "energy_meV_per_magnetic_atom": 33}, {"order": "the ground state's order (spins opposed in all of the Re–Re pairs at 3.85 Å, half at 5.24 Å and all at 5.81 Å)", "energy_meV_per_magnetic_atom": 39}]}, "ground_state": {"method": "r²SCAN", "program": "dft", "energy_above_hull_meV_per_atom": 41}, "notes_on_the_results": {"notes": ["By their coarse meshes of k-points, the list's energies can be several meV off.", "Spins are opposed in all of the Re–Re pairs at 3.94 Å and in half at 5.18 Å. The spins form alternating (1 1 −1) layers, 3.2 Å apart. The pairs that O bridges at over 140° are Re–O–Re at 3.94 Å (180°), all opposed.", "This is the lowest state found from eight collinear starts. The list's distances and energies, per Re, are from rougher runs with fewer k-points, on the structure relaxed from parallel spins. With the two compared states relaxed and with the full k-points, this state lies 49 meV per Re below parallel spins. The order that is lowest in the list ends 46 meV per Re above this one. The list leaves out further states, from +12.1 up.", "This order ends lower than in the list, after a relaxation that strains the crystal by up to 2.5% and shifts atoms by up to 0.09 Å.", "Without a U, the gap in r²SCAN of a compound with moments on an open d shell can be several times too narrow."]}}